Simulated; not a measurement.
{"formula": "Y2Ni3Sn5", "space_group": "Cmc2_1", "property": "orbital make-up of the electronic states", "method": {"name": "r²SCAN, with Löwdin's projections of the states", "program": "our DFT code", "known_error": "In our tests on 61 crystals, our DFT code and VASP agreed within 0.05 eV on a centre and 1 point on a share nine times in ten, but another choice of orbitals often changes a share by 10 to 60% of itself, and typically moves a centre by 0.1 eV, or by 0.3 for an early metal's d and 0.7 for a metal's p."}, "notes": ["Our DFT code projects the states on free atoms' orbitals, made orthogonal by Löwdin's method, and our own script averages over energy, so counts and shares are approximate.", "A shell's centre is the mean energy of the middle 80% of its filled states, over all its element's atoms, and its marks are the means around their 10% and 90% points. Its count includes its share of the bonds, so a formally empty shell has one too.", "Energies are from the Fermi level, and states are counted down to −12 eV, or −17 for Y 4d, Sn 5s and Sn 5p. A shell may have gaps between its marks, so its centre is a mean and needn't be a level. Weight in a distant band can pull a mark far out, and the centre too.", "Densities of states are of both spins, and are converged to about 5%, except beside narrow peaks and in dips. Those at the Fermi level are averaged over about 0.1 eV, so beside a steep edge they take in its tail.", "The rest of the states lies in shells that aren't named, such as most elements' outer s, or in no orbital, as between the atoms. Most metals' empty p shells aren't projected on, so their neighbours' counts and shares take in part of that weight.", "The d shell of Y is wide enough to take in part of the neighbours' states, so its weight in the filled states and at the Fermi level can be too high.", "These states are calculated without spin–orbit coupling, which would split Sn 5p."], "caution": "The crystal's structure or ground state is in some doubt; see the notes after the results.", "values": {"filled_shells": {"Y 4d": {"electrons_per_atom": 2.3, "centre_eV": -3.01, "lower_mark_eV": -7.8, "upper_mark_eV": -0.8}, "Ni 3d": {"electrons_per_atom": 8.9, "centre_eV": -2.35, "lower_mark_eV": -3.5, "upper_mark_eV": -1.5}, "Sn 5s": {"electrons_per_atom": 1.4, "centre_eV": -8.09, "lower_mark_eV": -10.5, "upper_mark_eV": -3.4}, "Sn 5p": {"electrons_per_atom": 2.8, "centre_eV": -3.71, "lower_mark_eV": -7.6, "upper_mark_eV": -1.2}}, "states_at_the_fermi_level_per_eV_per_atom": 0.37, "mean_states_per_eV_per_atom_in_ranges_from_the_fermi_level": {"−1.5 to 0 eV": 0.41, "−0.3 to 0 eV": 0.22, "0 to 0.3 eV": 0.56, "0 to 1.5 eV": 0.58}, "shares_at_the_fermi_level_percent": {"Ni 3d": 31, "Sn 5p": 29, "Y 4d": 23, "Sn 5s": 10, "the rest": 6}, "states_at_the_fermi_level_per_eV_per_atom_of_its_element": {"Y 4d": 0.43, "Ni 3d": 0.39, "Sn 5s": 0.076, "Sn 5p": 0.22}}, "structure": {"cell": {"a": 4.322, "b": 25.907, "c": 7.15}, "sites": [["Y", "4a", 0, 0.0258, 0], ["Y", "4a", 0, 0.328, 0.0058], ["Ni", "4a", 0, 0.1055, 0.7432], ["Ni", "4a", 0, 0.2783, 0.5295], ["Ni", "4a", 0, 0.4502, 0.7778], ["Sn", "4a", 0, 0.0928, 0.3763], ["Sn", "4a", 0, 0.2021, 0.8111], ["Sn", "4a", 0, 0.2143, 0.232], ["Sn", "4a", 0, 0.3799, 0.499], ["Sn", "4a", 0, 0.452, 0.1633]], "relaxed_in": "r²SCAN", "starting_structure": "a calculated one from the Alexandria database"}, "ground_state": {"method": "r²SCAN", "program": "our DFT code", "energy_above_hull_meV_per_atom": 41, "magnetic_order": "none"}, "notes_on_the_results": {"notes": ["Within 1.5 eV of the Fermi level the density of states, per eV and atom and averaged over about 0.1 eV, is highest (0.98) at the lower end of that range. Within 1.5 eV of the Fermi level it is lowest (0.19) at −0.20 eV.", "The remaining notes are on the crystal's structure and ground state.", "Learned potentials relaxed some other structures of this formula and put them higher, and DFT didn't calculate them, so one may still be lower."]}, "run_times": {"this_property": ["Our DFT code, r²SCAN single point with density of states (20 atoms, 320 k-points, 2,304-point k-mesh for the density of states): 5.3 min on 16 vCPUs (AMD EPYC)."]}}